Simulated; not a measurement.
{"material": "amorphous SiO₂/largely crystalline HfO₂ with an oxide layer of 75% Lu and 25% Be", "family": "dipole layers between amorphous silica and largely crystalline hafnia", "design": {"dopant": "Lu", "codopant": "Be", "share": 25}, "added_cations_1e14_per_cm2": {"Be": 1.81, "Lu": 5.44}, "method": "Learned potentials made this structure. NEP89 quenched the two films, and PET-MAD relaxed them, and then, with every mass set to 25 u, melted the middle of the stack at 5000 K, held it at 3200 K for 4.5 ps, cooled it to 1400 K in 9 ps and then to 100 K, and relaxed it. r²SCAN at 500 eV (PAW, Γ point, dipole correction) then relaxed it for up to 12 steps, towards 0.12 eV/Å. Atoms tagged 0 stayed where the potentials put them, and those tagged 2 moved as one body. The undoped stacks' and crystalline oxides' values were calculated beforehand in the DFT code, with the same PAW files. A threshold shift is the vacuum step of a blank, which is the same stack with a layer of HfO₂, less this stack's.", "check_against_measurements": "This method missed its check: for six elements, differences between mean shifts were 0.32 V off, where 0.25 was allowed and predicting no change gives 0.44. That supports a large change's direction, and not its size. The other quantities are unchecked. No measured shift was compared for Be. No measured shift was compared for Lu.", "limits": "There is no silicon channel, gate metal or fixed charge, and the layer was put at the interface by hand. The potentials have no explicit long-range electrostatics. PET-MAD's energies favour large dipoles more than r²SCAN's do, so it probably exaggerates differences between layers. The slab's free faces can set its gap. The melt's height is fixed by an assumed volume for each oxide, which the added thickness mostly repeats.", "note": "This is one small glass. Its step scatters from glass to glass by 0.6 to 1.2 V, depending on the layer, so only the mean of many is a prediction. A state's shares are as the DFT code divides it among the atoms, and another division would give other shares.", "zero_of_the_shifts": "The blank only adds HfO₂ to HfO₂, which should shift nothing, yet its vacuum step lies 0.26 ± 0.05 V from that of the stack with no layer, for an unknown cause. So the zero of these shifts is unsure by about that much, and those from the blank were mostly more negative than the measured ones. This layer's mean shift is negative from the blank and positive from the stack with no layer, so the calculation doesn't show which way it moves a threshold.", "threshold_shift_of_all_cells_V": {"mean": -0.246, "standard_error": 0.077, "cells": 128, "mean_from_the_stack_with_no_layer": 0.019}, "r2SCAN": {"vacuum_step_hafnia_less_silica_eV": -1.321, "slab_gap_eV": 4.215, "highest_filled_state_shares": {"O": 0.94, "Si": 0.01, "Hf": 0.04, "Be": 0.0, "Lu": 0.01}, "lowest_empty_state_shares": {"O": 0.39, "Si": 0.0, "Hf": 0.6, "Be": 0.0, "Lu": 0.0}, "threshold_shift_V": 0.345, "largest_force_left_eV_per_angstrom": 0.076, "dopants": {"Be": {"effective_coordination_number": 3.41, "oxygen_bond_angstrom": 1.592, "share_of_its_oxygens_on_Si": 0.43, "share_of_its_oxygens_on_Hf": 0.57}, "Lu": {"effective_coordination_number": 5.0, "oxygen_bond_angstrom": 2.208, "share_of_its_oxygens_on_Si": 0.5, "share_of_its_oxygens_on_Hf": 0.58}}, "Si_O_Si_bridges": 40, "oxygens_on_one_Si": 16, "O_O_bonds": 0}, "structure_from_the_learned_potentials": {"cell_angstrom": [10.5, 10.5, 29.0], "elements": "O O O O O O Si O Si Si Si O O O O O Si Si Si O O O O O O Si Si Si O O O Si O O O O Si O O O O Si O O O O Si Si O O Si Si O O Si O O O O O Si Si Si Si O O O Si O O O Si O O Hf O O Hf O Hf O O O Hf O Hf O O O O Hf O Hf Hf Hf Hf O O O O O O Hf O O O Hf O Hf O O O O Hf O O Hf Hf O O O Hf O O Hf O Hf O O O Hf Hf O O O Hf Hf O O O O Hf O O O Be Lu Lu O O Be O O Lu O O O Lu Lu O Lu O O", "tags": "1011100110110100010100100110001000010111100100001000111100111110010101012111221222212211122121112112112221111211222212122112211221112212211122211111111111111111111", "positions_angstrom": [[8.04, 2.633, 9.993], [5.072, 6.774, 6.595], [5.059, 6.83, 10.147], [7.561, 4.809, 11.359], [2.056, 8.335, 11.632], [7.881, 7.636, 6.258], [1.552, 8.604, 6.6], [5.611, 9.394, 10.492], [4.22, 5.471, 9.964], [4.148, 9.952, 6.433], [7.117, 9.724, 11.126], [2.889, 5.681, 10.922], [2.979, 3.093, 6.502], [2.677, 2.782, 11.688], [3.766, 5.393, 8.325], [9.77, 1.144, 8.69], [4.413, 2.364, 6.734], [2.255, 8.722, 15.724], [8.202, 1.289, 9.094], [5.094, 4.327, 10.734], [1.189, 4.68, 8.084], [5.832, 3.13, 6.426], [1.687, 0.44, 12.162], [2.469, 7.542, 7.465], [9.342, 5.638, 5.537], [1.739, 6.807, 11.263], [3.058, 1.244, 11.803], [9.357, 4.074, 5.984], [6.7, 7.83, 8.45], [0.802, 9.751, 7.464], [0.901, 6.799, 9.894], [0.252, 5.694, 8.945], [4.373, 0.968, 5.886], [9.897, 6.681, 7.945], [2.63, 5.498, 6.002], [7.502, 8.095, 10.974], [3.447, 0.871, 8.887], [7.39, 0.056, 12.432], [0.563, 9.864, 10.07], [5.509, 5.64, 13.054], [9.544, 3.146, 12.065], [7.42, 2.819, 6.706], [1.883, 1.278, 8.704], [7.758, 7.941, 15.75], [0.444, 3.66, 5.896], [4.423, 2.023, 8.322], [1.805, 4.212, 6.627], [0.62, 0.262, 8.703], [0.758, 8.595, 15.056], [3.784, 10.035, 8.025], [9.432, 7.019, 6.405], [6.34, 7.835, 6.872], [4.093, 0.875, 12.971], [9.927, 4.69, 10.0], [6.181, 7.941, 9.977], [0.942, 6.082, 12.485], [8.34, 2.939, 5.298], [7.462, 1.465, 7.639], [5.138, 8.247, 16.244], [3.696, 0.67, 10.443], [6.1, 4.469, 12.098], [8.741, 3.864, 10.797], [8.079, 6.4, 16.142], [3.541, 6.37, 7.05], [8.438, 3.956, 7.382], [7.817, 10.481, 9.866], [2.795, 9.296, 5.728], [4.194, 0.521, 14.529], [5.598, 9.187, 6.308], [10.3, 9.303, 12.675], [0.24, 7.899, 5.861], [0.962, 9.597, 11.624], [7.708, 3.075, 21.684], [1.201, 1.124, 19.329], [2.08, 6.523, 19.682], [8.467, 8.331, 19.968], [7.708, 10.076, 21.685], [3.87, 1.322, 22.181], [8.006, 2.394, 15.275], [1.204, 6.571, 23.277], [7.752, 1.324, 23.642], [10.236, 6.573, 21.883], [10.235, 3.072, 21.885], [7.625, 3.062, 19.527], [2.499, 4.821, 23.653], [1.204, 3.071, 23.277], [1.5, 5.258, 16.551], [0.62, 2.67, 16.633], [8.755, 3.036, 17.846], [7.751, 4.823, 23.64], [6.459, 3.07, 23.271], [3.562, 8.217, 20.03], [9.122, 4.822, 22.169], [2.122, 2.861, 19.635], [4.87, 4.968, 18.544], [7.837, 10.231, 19.452], [0.058, 1.321, 23.697], [3.265, 3.023, 17.949], [5.977, 1.085, 16.782], [5.312, 1.32, 23.702], [6.432, 3.166, 13.076], [8.888, 1.364, 20.069], [1.205, 10.07, 23.277], [0.058, 4.822, 23.699], [2.458, 6.575, 21.695], [6.299, 9.367, 18.327], [2.37, 3.395, 15.918], [8.913, 4.829, 19.974], [4.853, 1.521, 18.365], [10.234, 10.071, 21.886], [0.996, 8.167, 19.616], [3.698, 1.636, 20.13], [4.982, 10.071, 21.89], [6.458, 6.57, 23.27], [2.499, 1.324, 23.654], [5.311, 8.32, 23.702], [4.493, 8.346, 18.143], [9.122, 1.322, 22.169], [1.106, 4.74, 19.279], [2.457, 3.076, 21.694], [7.709, 6.575, 21.684], [7.631, 6.448, 19.591], [3.348, 6.459, 18.023], [2.499, 8.324, 23.651], [3.871, 8.321, 22.18], [8.487, 6.23, 17.747], [6.684, 9.656, 16.297], [5.312, 4.821, 23.702], [7.751, 8.323, 23.639], [9.728, 0.494, 14.724], [2.097, 9.852, 19.506], [9.377, 1.543, 16.436], [0.057, 8.32, 23.699], [4.983, 3.071, 21.89], [3.898, 2.009, 15.292], [6.459, 10.07, 23.271], [9.122, 8.321, 22.169], [4.063, 4.884, 16.077], [5.91, 3.369, 17.853], [8.479, 0.026, 17.447], [4.983, 6.57, 21.888], [3.87, 4.821, 22.181], [2.457, 10.077, 21.695], [3.594, 4.815, 20.071], [2.322, 8.783, 17.333], [2.88, 6.008, 16.567], [0.791, 6.27, 14.651], [6.049, 3.1, 15.661], [5.659, 10.361, 14.695], [9.451, 5.756, 15.529], [10.386, 9.68, 14.165], [6.776, 5.437, 15.82], [2.84, 7.16, 15.332], [1.107, 3.911, 12.202], [1.563, 4.08, 14.224], [3.04, 9.951, 15.003], [5.817, 6.787, 18.661], [8.195, 1.764, 13.232], [5.116, 6.466, 14.907], [3.822, 10.289, 18.419], [10.113, 4.67, 17.691], [6.396, 4.726, 19.875], [6.428, 1.34, 19.585]]}, "structure_after_r2SCAN": {"cell_angstrom": [10.5, 10.5, 29.0], "elements": "O O O O O O Si O Si Si Si O O O O O Si Si Si O O O O O O Si Si Si O O O Si O O O O Si O O O O Si O O O O Si Si O O Si Si O O Si O O O O O Si Si Si Si O O O Si O O O Si O O Hf O O Hf O Hf O O O Hf O Hf O O O O Hf O Hf Hf Hf Hf O O O O O O Hf O O O Hf O Hf O O O O Hf O O Hf Hf O O O Hf O O Hf O Hf O O O Hf Hf O O O Hf Hf O O O O Hf O O O Be Lu Lu O O Be O O Lu O O O Lu Lu O Lu O O", "tags": "1011100110110100010100100110001000010111100100001000111100111110010101012111221222212211122121112112112221111211222212122112211221112212211122211111111111111111111", "positions_angstrom": [[8.04, 2.642, 9.98], [5.072, 6.774, 6.595], [5.126, 6.766, 10.151], [7.551, 4.839, 11.286], [2.121, 8.383, 11.572], [7.881, 7.636, 6.258], [1.552, 8.604, 6.6], [5.648, 9.321, 10.569], [4.236, 5.446, 9.949], [4.148, 9.952, 6.433], [7.18, 9.666, 11.13], [2.922, 5.72, 10.915], [2.979, 3.093, 6.502], [2.551, 2.812, 11.375], [3.766, 5.393, 8.325], [9.77, 1.144, 8.69], [4.413, 2.364, 6.734], [2.273, 8.89, 15.544], [8.202, 1.289, 9.094], [5.083, 4.262, 10.686], [1.189, 4.68, 8.084], [5.832, 3.13, 6.426], [1.706, 0.465, 12.142], [2.469, 7.542, 7.465], [9.342, 5.638, 5.537], [1.775, 6.866, 11.186], [3.013, 1.328, 11.695], [9.357, 4.074, 5.984], [6.7, 7.83, 8.45], [0.802, 9.751, 7.464], [0.958, 6.826, 9.813], [0.252, 5.694, 8.945], [4.373, 0.968, 5.886], [9.897, 6.681, 7.945], [2.63, 5.498, 6.002], [7.586, 8.051, 10.927], [3.447, 0.871, 8.887], [7.489, -0.042, 12.448], [0.579, 9.86, 10.047], [5.502, 5.649, 12.933], [9.548, 3.172, 12.019], [7.42, 2.819, 6.706], [1.883, 1.278, 8.704], [7.768, 8.074, 15.471], [0.444, 3.66, 5.896], [4.423, 2.023, 8.322], [1.805, 4.212, 6.627], [0.62, 0.262, 8.703], [0.762, 8.737, 14.932], [3.784, 10.035, 8.025], [9.432, 7.019, 6.405], [6.34, 7.835, 6.872], [4.056, 1.2, 12.896], [9.937, 4.711, 10.006], [6.225, 7.897, 9.99], [0.899, 6.184, 12.361], [8.34, 2.939, 5.298], [7.462, 1.465, 7.639], [5.15, 8.442, 16.007], [3.712, 0.62, 10.43], [6.101, 4.457, 12.023], [8.732, 3.88, 10.77], [8.098, 6.548, 15.895], [3.541, 6.37, 7.05], [8.438, 3.956, 7.382], [7.79, 10.49, 9.864], [2.795, 9.296, 5.728], [4.196, 0.721, 14.415], [5.598, 9.187, 6.308], [10.302, 9.319, 12.587], [0.24, 7.899, 5.861], [0.998, 9.619, 11.589], [7.638, 3.235, 21.42], [1.191, 1.28, 18.984], [2.053, 6.696, 19.42], [8.447, 8.478, 19.736], [7.637, 10.236, 21.421], [3.799, 1.481, 21.918], [8.098, 2.519, 15.12], [1.134, 6.73, 23.013], [7.682, 1.483, 23.378], [10.166, 6.732, 21.619], [10.165, 3.232, 21.621], [7.573, 3.218, 19.266], [2.429, 4.981, 23.389], [1.134, 3.23, 23.013], [1.51, 5.444, 16.358], [0.673, 2.833, 16.446], [8.768, 3.182, 17.62], [7.681, 4.983, 23.376], [6.389, 3.23, 23.007], [3.544, 8.383, 19.775], [9.051, 4.981, 21.905], [2.089, 3.019, 19.376], [4.848, 5.119, 18.303], [7.824, 10.382, 19.211], [-0.012, 1.481, 23.433], [3.294, 3.26, 17.748], [6.079, 1.236, 16.596], [5.242, 1.48, 23.438], [6.456, 3.186, 13.012], [8.851, 1.532, 19.812], [1.135, 10.23, 23.013], [-0.013, 4.982, 23.435], [2.388, 6.734, 21.431], [6.336, 9.493, 18.084], [2.411, 3.582, 15.756], [8.876, 4.985, 19.699], [4.848, 1.697, 18.097], [10.164, 10.23, 21.622], [0.984, 8.345, 19.355], [3.646, 1.779, 19.859], [4.912, 10.231, 21.626], [6.388, 6.73, 23.006], [2.429, 1.484, 23.39], [5.241, 8.48, 23.438], [4.522, 8.506, 17.912], [9.052, 1.481, 21.906], [1.083, 4.902, 19.05], [2.386, 3.235, 21.43], [7.639, 6.734, 21.42], [7.606, 6.607, 19.332], [3.353, 6.643, 17.791], [2.429, 8.483, 23.387], [3.801, 8.48, 21.916], [8.501, 6.412, 17.499], [6.723, 9.811, 16.068], [5.241, 4.98, 23.438], [7.681, 8.482, 23.375], [9.736, 0.598, 14.566], [2.105, 10.014, 19.209], [9.448, 1.685, 16.304], [-0.013, 8.479, 23.435], [4.912, 3.23, 21.626], [3.938, 2.159, 15.257], [6.388, 10.229, 23.008], [9.052, 8.48, 21.905], [4.072, 5.089, 15.884], [5.934, 3.534, 17.628], [8.535, 0.142, 17.239], [4.913, 6.73, 21.624], [3.799, 4.98, 21.917], [2.386, 10.237, 21.431], [3.562, 4.995, 19.825], [2.33, 8.964, 17.148], [2.897, 6.188, 16.354], [0.809, 6.426, 14.49], [6.149, 3.245, 15.429], [5.666, 10.569, 14.504], [9.458, 5.878, 15.294], [10.367, 9.76, 14.055], [6.801, 5.576, 15.599], [2.857, 7.344, 15.135], [1.088, 4.014, 12.055], [1.643, 4.213, 14.039], [3.034, 10.14, 14.836], [5.825, 6.93, 18.379], [8.276, 1.733, 13.154], [5.133, 6.628, 14.721], [3.874, 10.448, 18.16], [10.095, 4.836, 17.482], [6.358, 4.894, 19.641], [6.392, 1.49, 19.343]]}, "run_times": ["melt and quench of 2 cells with the learned potential PET-MAD, 64 runs (163 atoms): 2,660 to 5,688 s each on 4 vCPUs (AMD EPYC, Intel Xeon).", "r²SCAN relaxation, 128 runs (163 atoms): 134 to 571 s each on 16 vCPUs (AMD EPYC, Intel Xeon).", "HSE06 single point, 4 runs (163 atoms): 427 to 854 s each on 16 vCPUs (AMD EPYC, Intel Xeon)."]}